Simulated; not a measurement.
{"formula": "VO(AsO4)", "space_group": "Pna2_1", "property": "electric field gradients and quadrupole couplings", "method": {"name": "r²SCAN", "program": "dft", "known_error": "In our tests on 74 crystals, 83 quadrupole couplings of various elements lay typically 10% from the measured ones, and within 25% four times in five, though small ones can be far off."}, "notes": ["The gradients are for atoms at rest. Vzz is the tensor's principal value of largest size. A coupling is the size of eQVzz/h, for the isotope's tabulated quadrupole moment Q (Stone, IAEA, INDC(NDS)-0833, 2021). A site's number counts its element's sites in the structure's order.", "The remaining notes are on the crystal's structure and ground state.", "The crystal lies 66 meV per atom above another structure of this formula, one built by analogy with a form of VPO₅, in space group Cc.", "In our tests on thirteen oxides of pentavalent V, the gap in r²SCAN was from 13% narrower than the measured one to 30% wider, and more often wider."], "caution": "The crystal's structure or ground state is in some doubt; see the notes after the results.", "values": {"sites": {"V": {"Vzz_1e21_V_per_m2": -4.02, "asymmetry": 0.79, "isotope": "51V", "quadrupole_coupling_size_MHz": 5.06, "highest_NQR_line_MHz": 1.01}, "As": {"Vzz_1e21_V_per_m2": -6.61, "asymmetry": 0.75, "Vzz_axis": "towards a neighbouring O", "isotope": "75As", "quadrupole_coupling_size_MHz": 49.7, "highest_NQR_line_MHz": 27.1}, "O1": {"Vzz_1e21_V_per_m2": -2.61, "asymmetry": 0.52, "isotope": "17O", "quadrupole_coupling_size_MHz": 1.62, "highest_NQR_line_MHz": 0.463}, "O2": {"Vzz_1e21_V_per_m2": 13.6, "asymmetry": 0.22, "isotope": "17O", "quadrupole_coupling_size_MHz": 8.44, "highest_NQR_line_MHz": 2.51}, "O3": {"Vzz_1e21_V_per_m2": 15.2, "asymmetry": 0.05, "isotope": "17O", "quadrupole_coupling_size_MHz": 9.39, "highest_NQR_line_MHz": 2.82}, "O4": {"Vzz_1e21_V_per_m2": 11.2, "asymmetry": 0.09, "isotope": "17O", "quadrupole_coupling_size_MHz": 6.91, "highest_NQR_line_MHz": 2.07}, "O5": {"Vzz_1e21_V_per_m2": 13.8, "asymmetry": 0.24, "isotope": "17O", "quadrupole_coupling_size_MHz": 8.55, "highest_NQR_line_MHz": 2.53}}}, "structure": {"cell": {"a": 11.107, "b": 6.471, "c": 5.259}, "sites": [["V", "4a", 0.0592, 0.1643, 0], ["As", "4a", 0.154, 0.4704, 0.4456], ["O", "4a", 0.0147, 0.0412, 0.2507], ["O", "4a", 0.0925, 0.7066, 0.4628], ["O", "4a", 0.102, 0.3, 0.6485], ["O", "4a", 0.1315, 0.3852, 0.138], ["O", "4a", 0.1962, 1.0016, 0.962]], "relaxed_in": "r²SCAN", "starting_structure": "a calculated one from the Alexandria database"}, "ground_state": {"method": "r²SCAN", "program": "dft", "energy_above_hull_meV_per_atom": 66, "magnetic_order": "none"}, "notes_on_the_results": {"notes": ["By Löwdin's projections, As's p orbital along the axis of Vzz holds 0.63 electrons, and the two across it 0.65 each on average. These counts move charge from anions to cations, so they compare only between sites with like neighbours, and to about 0.03 electron. In our tests an imbalance of under 0.2 electron followed the gradient poorly.", "The remaining notes are on the crystal's structure and ground state.", "Another structure of this formula, a measured one (COD 2229493) in space group P2_1/c, lies 59 meV per atom below the crystal."]}, "run_times": {"this_property": ["r²SCAN single point with electric field gradients (28 atoms, 108 k-points): 19 s on 16 vCPUs (Intel Xeon).", "r²SCAN single point (28 atoms, 108 k-points): 31 s on 16 vCPUs (Intel Xeon).", "Together these used 13 vCPU-minutes."]}}